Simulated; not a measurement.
{"formula": "K2CaCdP2", "space_group": "Ibam", "property": "relaxed structure and formation energy", "method": {"name": "r²SCAN+rVV10", "program": "dft"}, "notes": ["A learned potential took the relaxation's first steps, and DFT finished it. No distortion of lower symmetry was looked for, except any that an order of spins or orbitals brings, so the crystal may be unstable against one.", "The hull is built from a list of measured and predicted phases of these elements, in the same method. Most of those were relaxed by a learned potential and then loosely by DFT, which in a few left the potential's cell as it was.", "The formation energy is relative to bcc K, fcc Ca, hcp Cd and black P (measured enthalpies usually start from red P or else from white P, which lies higher).", "Our list of phases has no other structure of this formula, so none was compared.", "The gap in r²SCAN+rVV10 is typically 20 to 30% too narrow, by our tests."], "structure": {"cell": {"a": 6.646, "b": 14.976, "c": 6.719}, "sites": [["K", "8j", 0.2195, 0.3176, 0], ["Ca", "4a", 0, 0, 0.25], ["Cd", "4b", 0.5, 0, 0.25], ["P", "8j", 0.2371, 0.5977, 0]], "relaxed_in": "r²SCAN+rVV10", "before_relaxation": {"source": "a calculated one from the Alexandria database", "space_group": "Ibam", "cell": {"a": 6.715, "b": 15.121, "c": 6.818}, "sites": [["K", "8j", 0.2146, 0.3171, 0], ["Ca", "4a", 0, 0, 0.25], ["Cd", "4b", 0.5, 0, 0.25], ["P", "8j", 0.2386, 0.5968, 0]]}}, "values": {"formation_energy_eV_per_atom": -0.735, "energy_above_hull_meV_per_atom": 0, "cohesive_energy_eV_per_atom": 2.82, "band_gap_eV": 1.55, "gap_is_direct": false, "least_direct_gap_eV": 1.78, "density_g_per_cm3": 2.91, "volume_Å3_per_atom": 27.87, "magnetic_order": "none", "dimensions_of_bonding": 3, "is_polar": false, "nearest_neighbours_Å": {"Cd–P": 2.73, "Ca–P": 2.83, "K–P": 3.29}, "neighbours": {"K": "5 P at 3.29 to 3.83 Å, 2 Cd at 3.52 Å and 2 Ca at 3.71 Å [1 more P at 4.20 Å]", "Ca": "4 P at 2.83 Å and 2 Cd at 3.32 Å [CaP₄ tetrahedron, angles 104 to 118°]", "Cd": "4 P at 2.73 Å, 2 Ca at 3.32 Å, 2 Cd at 3.36 Å and 4 K at 3.52 Å [CdP₄ tetrahedron, angles 104 to 115°]", "P": "2 Cd at 2.73 Å, 2 Ca at 2.83 Å and 5 K at 3.29 to 3.83 Å"}, "shortest_distances_of_other_pairs_Å": {"Ca–Ca": 3.36, "K–K": 3.89}, "lowest_mixture_of_other_formulas": [{"formula": "KCaP", "space_group": "P4/nmm", "share_of_atoms": 0.5, "formation_energy_eV_per_atom": -0.969, "structure_is_by_analogy": true}, {"formula": "KCdP", "space_group": "P4/nmm", "share_of_atoms": 0.5, "formation_energy_eV_per_atom": -0.481, "structure_is_by_analogy": true}], "energy_above_that_mixture_meV_per_atom": -10}, "notes_on_the_results": {"notes": ["Through its 4 P, Ca shares edges with 2 Ca and 2 Cd, and corners with 4 Cd. Through its 4 P, Cd shares edges with 2 Ca and 2 Cd, and corners with 4 Ca. That count leaves out K.", "The relaxed crystal is itself among the listed phases, one from Alexandria.", "No moments survive from a start with parallel spins.", "The band gap is indirect, from a point near k = (0.44, 0, 0) to Γ. The least direct gap lies at Γ. Here k is in the reciprocal axes of the conventional cell."], "on_the_method": {"known_error": "On compounds with a large volume per atom in our tests, it missed measured formation enthalpies by 0.06 eV per atom and volumes by 1.7% on average. Its competing phases and elements may have used any of our builds. Put on one zero, their energies agreed within 0.13 meV per atom in nine of ten, but about one magnetic run in fifty ended in another state."}}, "run_times": {"relaxation_and_ground_state": ["The learned potential PET-MAD, first guess at the structure, which DFT may not use (12 atoms): 10 s on 4 vCPUs (Intel Xeon).", "r²SCAN+rVV10 single point, 2 runs (12 atoms): 18 s (32 k-points, spin-polarised) and 22 s (120 k-points) on 4 vCPUs (Intel Xeon).", "r²SCAN+rVV10 relaxation (12 atoms, 32 k-points, 5 steps): 19 s on 4 vCPUs (AMD EPYC).", "r²SCAN+rVV10 single point with band energies (12 atoms, 32 k-points, bands at 47 k-points): 5 s on 16 vCPUs (AMD EPYC).", "r²SCAN+rVV10 single point with band energies (12 atoms, 32 k-points, bands at 11 k-points): 15 s on 4 vCPUs (AMD EPYC).", "Together these used 6.9 vCPU-minutes."]}}